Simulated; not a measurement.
{"formula": "Na", "space_group": "Im-3m", "property": "relaxed structure and ground state", "method": {"name": "PBEsol", "program": "dft", "in_general": "The crystal is relaxed with density functional theory in a plane-wave PAW code, using PBEsol, a GGA functional, with spin. DFT starts from a learned potential's guess (PET-MAD or PET-OMat) where that lies near the starting structure, and from the starting structure too where the guess goes far. A few collinear magnetic orders are tried wherever a moment survives, and the relaxation keeps the starting symmetry unless such an order lowers it. All this is at 0 K, for perfectly ordered crystals, without zero-point energy, spin–orbit coupling, a Hubbard U or long-range dispersion forces."}, "values": {"volume_Å3_per_atom": 36.28, "density_g_per_cm3": 1.05, "formation_energy_eV_per_atom": 0.0, "band_gap_eV": 0.0, "magnetic_order": "none"}, "structure": {"cell": {"a": 4.171}, "sites": [["Na", "2a", 0, 0, 0]], "relaxed_in": "PBEsol", "starting_structure": "a measured one from the Crystallography Open Database", "before_relaxation": {"space_group": "Im-3m", "cell": {"a": 4.235}, "sites": [["Na", "2a", 0, 0, 0]]}}, "measured": ["Measured at 78 K: a = 4.235 Å (Barrett, Acta Crystallographica, 1956; COD 9011002). The relaxed volume is 4.5% smaller."], "notes_on_the_results": {"notes": ["Relaxed Na: space group Im-3m, 1 atom in the primitive cell, 36.28 Å³ per atom, 1.05 g/cm³", "Neighbours: Na has 14 Na (8 at 3.61 and 6 at 4.17 Å).", "Formation energy: 0.000 eV per atom, from bcc Na (space group Im-3m).", "Magnetism: no moments survive from a start with parallel spins. The first, coarse run had moments, which died in the relaxation.", "Band gap (PBEsol): none, so it is a metal. The density of states at the Fermi level, averaged over about 0.1 eV, is 0.46 per eV per atom."]}, "run_times": {"this_calculation": ["PBEsol single point (1 atom, 6×6×6 k-mesh, spin-polarised): 5 s on 4 vCPUs (Intel Xeon).", "PBEsol relaxation, 3 runs (1 atom): from 4 s (18×18×18 k-mesh, 2 steps) to 7 s (14×14×14 k-mesh, spin-polarised, 5 steps) on 4 vCPUs (Intel Xeon), summing to 16 s.", "PBEsol single point with band energies (1 atom, 11×11×11 k-mesh, bands at 198 k-points): 3 s on 4 vCPUs (Intel Xeon).", "Together these used 96 vCPU-seconds."]}}